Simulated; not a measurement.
{"formula": "Rh2CuSb", "space_group": "Fm-3m", "property": "relaxed structure and formation energy", "method": {"name": "r²SCAN", "program": "dft", "known_error": "On compounds other than oxides and halides in our tests, it missed measured formation enthalpies by 0.06 eV per atom and volumes by 1.6% on average. Its competing phases and elements may have used any of our builds. Put on one zero, their energies agreed within 0.13 meV per atom in nine of ten, but about one magnetic run in fifty ended in another state."}, "notes": ["A learned potential took the relaxation's first steps, and DFT finished it. No distortion of lower symmetry was looked for, except any that an order of spins or orbitals brings, so the crystal may be unstable against one.", "The values with spin–orbit coupling rest on a further run, with no atom moved and the spins started along c. All the others leave it out.", "The hull is built from a list of measured and predicted phases of these elements, in the same method. Most of those were relaxed by a learned potential and then loosely by DFT, which in a few left the potential's cell as it was.", "In our tests the cohesive energies of 22 transition metals missed by 0.4 eV per atom on average, and a compound carries its elements' errors in proportion.", "The states at the Fermi level are averaged over about 0.1 eV.", "The formation energy is relative to fcc Rh, fcc Cu and rhombohedral Sb.", "The relaxed crystal is itself among the listed phases, one from the Materials Project."], "caution": "Some of these results are doubtful; see the notes after them.", "values": {"formation_energy_eV_per_atom": -0.295, "energy_above_hull_meV_per_atom": 22, "cohesive_energy_eV_per_atom": 4.62, "band_gap_eV": 0.0, "states_at_fermi_level_per_eV_per_atom": 0.67, "unenhanced_sommerfeld_coefficient_mJ_per_K2_per_mol_of_atoms": 1.57, "density_g_per_cm3": 11.1, "volume_Å3_per_atom": 14.63, "magnetic_order": "ferromagnetic", "kind_of_order_is_decided_in_this_method": false, "net_moment_μB_per_formula_unit": 0.21, "formation_energy_with_spin_orbit_eV_per_atom": -0.288, "band_gap_with_spin_orbit_eV": 0.0, "states_at_fermi_level_with_spin_orbit_per_eV_per_atom": 0.68, "dimensions_of_bonding": 3, "is_polar": false, "nearest_neighbours_Å": {"Rh–Cu": 2.67, "Rh–Sb": 2.67}, "neighbours": {"Rh": "4 Cu at 2.67 Å, 4 Sb at 2.67 Å and 6 Rh at 3.08 Å", "Cu": "8 Rh at 2.67 Å and 6 Sb at 3.08 Å", "Sb": "8 Rh at 2.67 Å and 6 Cu at 3.08 Å"}, "lowest_mixture_of_other_formulas": [{"formula": "Rh3Cu2Sb", "space_group": "P-3m1", "share_of_atoms": 0.5, "formation_energy_eV_per_atom": -0.211, "structure_is_from": "OQMD"}, {"formula": "Rh3Sb2", "space_group": "Cmcm", "share_of_atoms": 0.417, "formation_energy_eV_per_atom": -0.449, "structure_is_from": "our own calculations"}, {"formula": "Cu", "share_of_atoms": 0.083}], "energy_above_that_mixture_meV_per_atom": -2}, "structure": {"cell": {"a": 6.164}, "sites": [["Rh", "8c", 0.25, 0.25, 0.25], ["Cu", "4a", 0, 0, 0], ["Sb", "4b", 0.5, 0.5, 0.5]], "relaxed_in": "r²SCAN", "before_relaxation": {"source": "a calculated one from the Materials Project", "space_group": "Fm-3m", "cell": {"a": 6.163}, "sites": [["Rh", "8c", 0.25, 0.25, 0.25], ["Cu", "4a", 0, 0, 0], ["Sb", "4b", 0.5, 0.5, 0.5]]}}, "notes_on_the_results": {"notes": ["In a separate calculation of its elastic constants at 0 K, a strain lowered the structure's energy, so it came out mechanically unstable. These values are for it undistorted.", "The crystal lies 22 meV per atom above another structure of this formula, one from OQMD in space group I4/mmm. That structure has a formation energy of −0.316 eV per atom and 14.6 Å³ per atom, and is listed with 4 atoms in its primitive cell. On its own mesh of k-points, that structure's gap is zero in r²SCAN.", "The magnetic order is undecided, since the lowest states are too close to rank with confidence. DFT often gives a metal weak moments that the real one lacks, so this one's may not be real."]}, "run_times": {"relaxation_and_ground_state": ["r²SCAN single point, 10 runs: from 5 s (4 atoms, 6×6×6 k-mesh, spin-polarised) to 29 s (8 atoms, 512 k-points, spin-polarised, light settings) on 4 vCPUs (AMD EPYC), summing to 2.1 min.", "r²SCAN relaxation, 2 runs (4 atoms, 4 steps): 10 s (9×9×9 k-mesh, spin-polarised) and 11 s (15×15×15 k-mesh) on 4 vCPUs (AMD EPYC).", "r²SCAN relaxation (4 atoms, 15×15×15 k-mesh, spin-polarised, 4 steps): 10 s on 16 vCPUs (AMD EPYC).", "r²SCAN single point with band energies (4 atoms, 15×15×15 k-mesh, bands at 132 k-points, spin-polarised): 17 s on 4 vCPUs (AMD EPYC).", "r²SCAN single point with density of states (4 atoms, 13×13×13 k-mesh, spin-polarised): 12 s on 4 vCPUs (AMD EPYC).", "r²SCAN+SOC single point with density of states (4 atoms, 13×13×13 k-mesh): 25 s on 16 vCPUs (AMD EPYC).", "Together these used 21 vCPU-minutes."]}}